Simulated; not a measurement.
{"formula": "Cs2S", "space_group": "Pnma", "property": "lattice thermal conductivity", "of": {"temperature_K": 300}, "method": {"name": "the phonons' Boltzmann equation with three-phonon, four-phonon and isotope scattering, and wave-like tunnelling between branches, on forces from r²SCAN+rVV10", "program": "The DFT code, phono3py 4.13 and FourPhonon 1.3, with our own scripts for the force constants", "known_error": "In our test of r²SCAN near 300 K on 7 crystals with such strongly damped phonons, it was typically a factor of 1.4 from the measured value, and mostly too low."}, "notes": ["The conductivity is a mean over directions, for the perfect lattice as it is at 0 K, whether or not that survives to this temperature.", "The force constants were fitted to the forces in 118 randomly displaced supercells, with Born charges found by perturbation theory with r²SCAN.", "The strongest bonds set the cubic forces' share, which says little of a loosely held atom.", "The carriers' medians are weighted by the heat that each mode carries, and that of the free path needn't be the product of the other two. These medians follow whichever modes still carry the heat, so more scattering can raise them.", "Branches are counted from the lowest at each wavevector.", "The phonons' mesh has 637 wavevectors, and a listed mode's share of the heat is that of all its equivalent wavevectors together. The modes nearest Γ also stand for the longer waves that the mesh misses, so their shares, and those of the lowest frequencies, depend on the mesh. The four-phonon rates are sampled at random, so the lifetime and share of a mode that is scattered mostly that way can be far off.", "Tunnelling between branches is in the conductivity, and is left out of the shares of the heat and of the medians.", "An element's sites are numbered in the order in which the structure lists them.", "Wavevectors q are in the reciprocal axes of the conventional cell.", "The remaining notes are on the crystal's structure and ground state.", "The gap in r²SCAN+rVV10 is typically 20 to 30% too narrow, by our tests."], "caution": "Some of these results are doubtful; see the notes after them.", "structure": {"cell": {"a": 8.416, "b": 5.356, "c": 10.377}, "sites": [["Cs", "4c", 0.0268, 0.25, 0.1769], ["Cs", "4c", 0.1495, 0.25, 0.5731], ["S", "4c", 0.2419, 0.25, 0.8897]], "relaxed_in": "r²SCAN+rVV10", "starting_structure": "a measured one from the Crystallography Open Database"}, "values": {"conductivity_W_per_m_K": 0.52, "conductivity_by_axis_W_per_m_K": {"a": 0.45, "b": 0.54, "c": 0.56}, "isotopically_pure_conductivity_W_per_m_K": 0.52, "conductivity_in_100_nm_grains_W_per_m_K": 0.46, "conductivity_by_axis_within_one_100_nm_grain_W_per_m_K": {"a": 0.4, "b": 0.49, "c": 0.49}, "frequency_below_which_heat_is_carried_in_100_nm_grains_cm-1": {"50%": 28, "90%": 76}, "percent_of_heat_by_the_lowest_three_branches_in_100_nm_grains": 54, "lattice_thermal_diffusivity_mm2_per_s": 0.5, "isochoric_heat_capacity_MJ_per_m3_K": 1.04, "heat_carriers": {"median_free_path_nm": 6.0, "median_speed_km_per_s": 1.2, "median_lifetime_ps": 5.0, "percent_of_heat_capacity_that_carries_half_the_heat": 2.2}, "frequency_below_which_heat_is_carried_cm-1": {"50%": 25, "90%": 74}, "percent_of_heat_by_frequency_cm-1": {"0 to 20": 39, "20 to 40": 31, "40 to 60": 13, "60 to 80": 10, "80 to 100": 0, "100 to 120": 0, "120 to 140": 1, "140 to 160": 2, "over 160": 3}, "percent_of_heat_by_branch": {"1": 20, "2": 16, "3": 24, "4": 4, "5": 4, "6": 1, "7 to 36": 30}, "modes_that_carry_the_most_heat": [{"branch": 3, "at": "q = (0, 0, 1/7)", "equivalent_wavevectors": 2, "frequency_cm-1": 12, "speed_km_per_s": 2.7, "lifetime_ps": 39, "percent_of_heat": 3.1}, {"branch": 3, "at": "q = (0, 1/13, 0)", "equivalent_wavevectors": 2, "frequency_cm-1": 12, "speed_km_per_s": 2.5, "lifetime_ps": 34, "percent_of_heat": 2.5}, {"branch": 3, "at": "q = (1/7, 0, 1/7)", "equivalent_wavevectors": 4, "frequency_cm-1": 18, "speed_km_per_s": 2.4, "lifetime_ps": 17, "percent_of_heat": 2.4}, {"branch": 3, "at": "q = (1/7, 1/13, 1/7)", "equivalent_wavevectors": 8, "frequency_cm-1": 22, "speed_km_per_s": 2.4, "lifetime_ps": 8.2, "percent_of_heat": 1.8}, {"branch": 3, "at": "q = (1/7, 0, 0)", "equivalent_wavevectors": 2, "frequency_cm-1": 12, "speed_km_per_s": 2.0, "lifetime_ps": 29, "percent_of_heat": 1.8}, {"branch": 3, "at": "q = (0, 1/13, 1/7)", "equivalent_wavevectors": 4, "frequency_cm-1": 17, "speed_km_per_s": 2.5, "lifetime_ps": 12, "percent_of_heat": 1.6}, {"branch": 1, "at": "q = (0, 1/13, 1/7)", "equivalent_wavevectors": 4, "frequency_cm-1": 9, "speed_km_per_s": 1.3, "lifetime_ps": 40, "percent_of_heat": 1.4}, {"branch": 1, "at": "q = (1/7, 0, 1/7)", "equivalent_wavevectors": 4, "frequency_cm-1": 9, "speed_km_per_s": 1.2, "lifetime_ps": 42, "percent_of_heat": 1.4}], "heat_capacity_weighted_anharmonic_linewidth_percent_of_frequency": 5.5, "cubic_forces_at_classical_thermal_displacements_percent_of_harmonic": 27, "four_phonon_percent_of_heat_carrying_phonons_scattering": 18, "tunnelling_percent_of_conductivity": 23}, "ground_state": {"method": "r²SCAN+rVV10", "program": "dft", "energy_above_hull_meV_per_atom": 0, "magnetic_order": "none"}, "notes_on_the_results": {"notes": ["The conductivity would be 19% higher without four-phonon scattering, and 1% lower in the relaxation-time approximation.", "Our own correction for the longest sound waves, which phono3py's mesh samples poorly, gives 8% of the conductivity.", "The grains' walls are taken to scatter every phonon. The conductivity in grains includes 0.12 W/(m K) of tunnelling, which was calculated again with the walls' scattering added to the modes' widths. The values by axis within one grain include tunnelling.", "Tunnelling isn't calculated again for the mean values without four-phonon scattering and with one isotope of each element, but is held at 0.12 W/(m K).", "By the fitted force constants, the lowest optical mode at Γ is 32 cm⁻¹, moving the atoms mostly along b, with 90% of its kinetic energy on Cs (60% on Cs1 and 30% on Cs2); and the lowest mode of the waves that double the cell, at q = (0, 0, 1/2), is 20 cm⁻¹, moving the atoms mostly along b, with 90% of its kinetic energy on Cs (50% on Cs1 and 40% on Cs2). Under 40 cm⁻¹ the fit can be off by tens of cm⁻¹, and can hide a weak instability. A mode can be low because its atoms are heavy, so these shares needn't show which atom is held most loosely.", "At 300 K its phonons are strongly damped. Heat then also shifts their frequencies, which is left out, and can change the value by a third or more.", "A separate calculation of its harmonic spectrum, by frozen waves, found no imaginary mode at its own wavevectors."]}, "run_times": {"this_property": ["Drawing of randomly displaced supercells: 1 s on 4 vCPUs (AMD EPYC).", "r²SCAN+rVV10 single point, 122 runs: from 8 s (36 atoms, 6 k-points) to 27 s (60 atoms, 2×2×2 k-mesh) on 16 vCPUs (AMD EPYC), summing to 28 min.", "r²SCAN DFPT permittivity and Born charges with their ground state (12 atoms, 36 k-points, further k-points of its own for the field's response): 14 s on 16 vCPUs (AMD EPYC).", "phono3py and FourPhonon, phonon Boltzmann transport with three-phonon scattering and randomly sampled four-phonon processes, after a fit of force constants to given forces (12 atoms, 637 three-phonon q-points): 2.6 min on 16 vCPUs (AMD EPYC).", "Together these used 8.1 vCPU-hours."]}}